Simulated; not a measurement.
{"formula": "ZrIr2Pd", "space_group": "P4/mmm", "property": "orbital make-up of the electronic states", "method": {"name": "r²SCAN, with Löwdin's projections of the states", "program": "our DFT code", "known_error": "In our tests on 61 crystals, our DFT code and VASP agreed within 0.05 eV on a centre and 1 point on a share nine times in ten, but another choice of orbitals often changes a share by 10 to 60% of itself, and typically moves a centre by 0.1 eV, or by 0.3 for an early metal's d and 0.7 for a metal's p."}, "notes": ["Our DFT code projects the states on free atoms' orbitals, made orthogonal by Löwdin's method, and our own script averages over energy, so counts and shares are approximate.", "A shell's centre is the mean energy of the middle 80% of its filled states, over all its element's atoms, and its marks are the means around their 10% and 90% points. Its count includes its share of the bonds, so a formally empty shell has one too.", "Energies are from the Fermi level, and states are counted down to −12 eV, or −17 for Zr 4d. A shell may have gaps between its marks, so its centre is a mean and needn't be a level. Weight in a distant band can pull a mark far out, and the centre too.", "Densities of states are of both spins, and are converged to about 5%, except beside narrow peaks and in dips. Those at the Fermi level are averaged over about 0.1 eV, so beside a steep edge they take in its tail.", "The rest of the states lies in shells that aren't named, such as most elements' outer s, or in no orbital, as between the atoms. Most metals' empty p shells aren't projected on, so their neighbours' counts and shares take in part of that weight.", "These states are calculated without spin–orbit coupling, which would split Ir 5d."], "structure": {"cell": {"a": 3.993, "c": 3.914}, "sites": [["Zr", "1a", 0, 0, 0], ["Ir", "2e", 0, 0.5, 0.5], ["Pd", "1c", 0.5, 0.5, 0]], "relaxed_in": "r²SCAN", "starting_structure": "a calculated one from the Alexandria database"}, "values": {"filled_shells": {"Zr 4d": {"electrons_per_atom": 3.0, "centre_eV": -3.27, "lower_mark_eV": -5.7, "upper_mark_eV": -0.7}, "Ir 5d": {"electrons_per_atom": 7.9, "centre_eV": -2.92, "lower_mark_eV": -5.3, "upper_mark_eV": -0.9}, "Pd 4d": {"electrons_per_atom": 9.1, "centre_eV": -3.81, "lower_mark_eV": -5.5, "upper_mark_eV": -1.7}}, "states_at_the_fermi_level_per_eV_per_atom": 0.61, "mean_states_per_eV_per_atom_in_ranges_from_the_fermi_level": {"−1.5 to 0 eV": 0.87, "−0.3 to 0 eV": 0.58, "0 to 0.3 eV": 0.72, "0 to 1.5 eV": 0.34}, "shares_at_the_fermi_level_percent": {"Ir 5d": 66, "Pd 4d": 14, "Zr 4d": 8, "the rest": 11}, "states_at_the_fermi_level_per_eV_per_atom_of_its_element": {"Zr 4d": 0.2, "Ir 5d": 0.8, "Pd 4d": 0.35}}, "ground_state": {"method": "r²SCAN", "program": "our DFT code", "energy_above_hull_meV_per_atom": 88, "magnetic_order": "none"}, "notes_on_the_results": {"notes": ["Within 1.5 eV of the Fermi level the density of states, per eV and atom and averaged over about 0.1 eV, is highest (1.22) at −1.35 eV. Within 1.5 eV of the Fermi level it is lowest (0.078) at +1.15 eV."]}, "run_times": {"this_property": ["Our DFT code, r²SCAN single point with density of states (4 atoms, 9×9×9 k-mesh, 17×17×17 k-mesh for the density of states): 33 s on 4 vCPUs (Intel Xeon)."]}}